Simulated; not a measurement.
{"formula": "BaZn2(PO4)2", "space_group": "P2_1/c", "property": "point defect", "of": {"defect": "interstitial Zn"}, "method": {"name": "DD-RSH-CAM supercell at one k-point, with the atoms held where r²SCAN left them after a search in PBEsol, and corrected for its size", "program": "VASP 6.6.1, with our DFT code for the band gap and the permittivities, and pydefect 0.10.1 for the correction"}, "notes": ["Charges from +2 to 0 were calculated, in a supercell of 104 atoms whose images lie 12.4 Å apart. There, at one mean-value k-point, away from Γ, VASP relaxed seven defect structures with PBEsol, and then, with r²SCAN, the best at each charge that the defect held. A relaxation stops, often at its first step in the second functional, once it is predicted to gain under 4 meV more in the first or 8 meV in the second, and that gain is counted. One that runs out of steps may have up to 50 meV left. The size correction (after Kumagai and Oba) uses a static permittivity of 6.7 to 7.2 by axis.", "Only its likeliest places were calculated, so a lower one may have been missed. Only the nearest neighbours are listed, so longer bonds may be left out.", "In our tests on nine oxides of Zn, Cd or main-group metals, DD-RSH-CAM's gap was always wider than the measured one, by 0.7 eV on average. So this gap may be too wide, and levels may lie nearer one edge or both than is given.", "The remaining notes are on the crystal's structure and ground state.", "The gap in r²SCAN is typically 20 to 30% too narrow, by our tests."], "caution": "Some of these results are doubtful; see the notes after them.", "structure": {"cell": {"a": 8.594, "b": 9.773, "c": 9.141, "beta": 91.41}, "sites": [["Ba", "4e", 0.2466, 0.0843, 0.1041], ["Zn", "4e", 0.085, 0.6814, 0.0586], ["Zn", "4e", 0.4271, 0.0745, 0.7102], ["P", "4e", 0.0578, 0.0888, 0.742], ["P", "4e", 0.4528, 0.7029, 0.0734], ["O", "4e", 0.0058, 0.0513, 0.3076], ["O", "4e", 0.045, 0.6328, 0.6294], ["O", "4e", 0.0521, 0.1921, 0.6159], ["O", "4e", 0.226, 0.0799, 0.8042], ["O", "4e", 0.297, 0.6528, 0.0096], ["O", "4e", 0.4216, 0.1933, 0.5443], ["O", "4e", 0.4446, 0.6462, 0.6237], ["O", "4e", 0.4947, 0.1111, 0.2962]], "relaxed_in": "r²SCAN", "starting_structure": "a measured one from the Crystallography Open Database"}, "values": {"host_band_gap_eV": 8.9, "stable_charges": [2, 0], "further_charges_may_be_stable": true, "transition_levels": [{"charges": "+2/0", "above_valence_band_eV": 5.56, "below_conduction_band_eV": 3.33}]}, "ground_state": {"method": "r²SCAN", "program": "our DFT code", "energy_above_hull_meV_per_atom": 0, "magnetic_order": "none"}, "notes_on_the_results": {"notes": ["VASP then ran DD-RSH-CAM on three of the defect's structures and on the perfect cell, with the atoms held. Those are the states that were stable in r²SCAN or might become so, and the hybrid hasn't tested any other charge. The valence-band top is the perfect cell's highest level, moved by r²SCAN's step from its k-point to the true top, and the gap of 8.9 eV is DD-RSH-CAM's by our DFT code. DD-RSH-CAM's share of exact exchange falls from 100% at short range to 38% at long range, which is the inverse of the crystal's electronic permittivity, and is half way between at 0.4 Å.", "As the Fermi level rises through the gap, the defect's charge goes from +2 to 0. (+2/0) lies 5.56 eV above the valence-band top and 3.33 eV below the conduction-band bottom. It takes more than one electron at once (negative U), and there the charge +1 lies 0.12 eV higher. No negative state was found to be stable in the gap.", "Counting from the valence-band top, the study from r²SCAN's energies, in HSE06's gap of 6.1 eV, has (+2/0) at 3.42 eV. That puts (+2/0) 2.70 eV below HSE06's conduction-band bottom.", "At a charge of +2, it has 3 O at 1.92 to 2.02 Å. At a charge of 0, it has 9 O at 2.59 to 3.15 Å, 2 Zn at 2.76 to 2.81 Å and 2 P at 3.09 Å.", "No run was made at a negative charge, since the search stops where PBEsol shows no level of the defect's own for more electrons, so such a state isn't ruled out."], "on_the_method": {"known_error": "This sort of defect wasn't checked systematically, but donors' levels deeper than 0.1 eV were 0.4 eV from measured ones on average, and anion vacancies' 0.2 eV."}}, "run_times": {"this_property": ["Our DFT code, r²SCAN DFPT permittivity and Born charges with their ground state (52 atoms, 16 k-points, further k-points of its own for the field's response): 53 s on 16 vCPUs (AMD EPYC).", "Our DFT code, RPA@r²SCAN dielectric matrix at one q-point with its ground state (52 atoms, 1 k-point, 3,202 empty bands, 100 eV screening cutoff): 2.9 min on 16 vCPUs (AMD EPYC).", "Our DFT code, DD-RSH-CAM single point (52 atoms, 8 k-points): 3.4 min on 32 vCPUs (AMD EPYC).", "Our DFT code, r²SCAN single point (52 atoms, 16 k-points): 14 s on 16 vCPUs (AMD EPYC).", "Our DFT code, HSE06 single point (52 atoms, 8 k-points): 2.9 min on 32 vCPUs (AMD EPYC).", "Our DFT code, r²SCAN single point with band energies (52 atoms, 36 k-points, bands at 4 k-points): 22 s on 16 vCPUs (AMD EPYC).", "Our DFT code, r²SCAN DFPT Γ-point phonons, permittivity and Born charges with their ground state (52 atoms, 16 k-points, further k-points of its own for the field's response): 4.6 min on 16 vCPUs (AMD EPYC).", "pydefect, finite-size charge corrections, 9 runs: 2 to 3 s each on 4 vCPUs (AMD EPYC), summing to 21 s.", "Its runs, timed or not, include those on the perfect crystal, and the semilocal search for the defect's structures."]}}